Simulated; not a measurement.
{"property": "core-level binding energies and their shifts (XPS)", "surface": "Ge(100)-(2×1), with one H on each dimer atom", "species": "F2 (fluorine), after a reaction on the surface. It is split into HF (with H from the slab, with no bond to the surface) and F (bonded to the surface's Ge). Within the adsorbate 1 F–F bond opened. Within the slab 1 Ge–H bond opened.", "structure_from": "r²SCAN+rVV10 in our DFT code relaxed it, after a search with a learned potential. That search was for the whole adsorbate and met this product on the way, so other products may lie lower, and the barrier to it wasn't calculated. In that functional it lies at -6.57 eV from the clean slab and the free adsorbate.", "series": ["Core levels of the products of the adsorption of fluorinating gases on Ge(100)-(2×1), with one H on each dimer atom, changing the gas", "Core levels of the products of the adsorption of F2 on H-ended (100) faces, changing the semiconductor", "Core levels of the products of the adsorption of F2 on Ge(100), changing how the surface is ended"], "slab": "The slab was cut from the bulk crystal, with 7 atomic layers and an H-capped back. The lowest 2 layers and their H are held. Here its cell has 56 Ge, 24 H and 2 F in all, on 1.28 nm², which makes 0.78 of the added species per nm².", "definition": "A binding energy is the energy that takes one electron out of that atom's core shell, with the other electrons relaxed and the nuclei held, as in the main line of an X-ray photoelectron spectrum (XPS). It counts from the clean face's vacuum level, with the substrate's own lines held where they are on the clean face, as spectra are aligned in practice. A measured spectrum counts from the sample's Fermi level, and so lies several eV lower, so it's the distances between the lines here, the substrate's included, that compare with one. A shift is this line less the other, so that a positive one is a higher binding energy. Its initial-state part is the change in the depth of the shell's Kohn–Sham level without a hole, and its final-state part is the rest, which is negative where the hole is better screened. Satellites, multiplets and vibrations are left out.", "method": "Plane-wave PAW DFT in VASP 6.6.1, in r²SCAN, HSE06 and PBEsol, all on that one structure, with a cutoff of 450 eV, real-space projectors, Gaussian smearing of 0.05 eV, a shifted 2×2 mesh, and the Coulomb kernel cut off across the vacuum. The PAW files are Ge_d, H and F. Each energy is the difference of two self-consistent total energies, with and without the hole (ΔSCF). The hole is spherical and has no spin, and the rest of the core is frozen. The runs have no spin. The electron leaves the slab. Our own classical correction turns the thin slab, with a hole in every cell, into a thick solid with one hole. It treats the hole as a charge in a layered dielectric (after Komsa and Pasquarello, Phys. Rev. Lett. 110, 095505, 2013), whose permittivity is the slab's own answer to a field in r²SCAN. With a hole the bands' fillings are held, with few or no empty bands, so VASP's warnings of too few bands and of their order are expected. The energy is minimised until a step gains under 3 meV, or for at most 16 steps (twice, if those still gain over 30), in PBEsol from the ground state's orbitals, and then in each other functional from the last one's. That aims at the state which grows out of the ground state, though where the hole pulls an empty level down, electrons can drift into it. Ge's 3d shell is in the valence, so a hole in its 3p shell stands in for one in 3d. HSE06 took one point of that mesh, plus r²SCAN's change from there to the whole mesh. Charges are Bader's, from critic2, and count the hole's own. They're only a rough guide to a shift, since a hole makes its atom's basin swell, and the border between two atoms of one element moves easily. So a species' gain of Bader electrons overstates what the hole draws from the slab, most of all where its atom is bonded to the surface. A bond here is a distance within about 0.4 Å of the sum of two covalent radii.", "scale": "The calculation gives only differences, so each functional is made to match one measured line of each element, which no shift depends on: F 1s at 694.31 eV in HF gas (as given by Beach, 1985); Ge 3d5/2 at 36.85 eV in GeH4 gas (our estimate from the unresolved doublet's 36.9 eV in Perry and Jolly, 1973, on a later calibration).", "known_errors": "Our lab check was on bare and ended faces of Si, Ge, diamond and SiC, small organic molecules on Si and Ge, and bare III–V faces. r²SCAN missed 31 measured shifts between two lines of one element in one sample by 0.12 eV on average, or 25% of their mean size (HSE06 by 0.12 eV and PBEsol by 0.14 eV), and by 0.6 at most, and had the right sign in 24 of the 25 of 0.2 eV or more. It missed 6 distances between lines of unlike elements by 0.17 eV on average, or 0.06% (HSE06 by 0.16 eV and PBEsol by 0.24 eV), and by 0.3 at most. In a change of those from one species or surface to another it missed by 0.23 eV, or 25% of the changes' mean size. That met our own marks. On the molecules by which we chose the PAW files, r²SCAN's shifts differed on average from those of all-electron PySCF, whose whole core relaxes, by 0.03 eV for F (3%; 8 molecules; 0.01 eV in the final-state part alone) and 0.04 eV for Ge (1%; 5 molecules; 0.10 eV in the final-state part alone). In tests on a few insulators and semiconductors, a line moved by 0.03 eV on average and 0.16 at most with the holes twice as far apart, at the same coverage (21 holes, in PBEsol); by 0.03 eV on average and 0.10 at most with a thicker slab (9 holes, in PBEsol); by 0.01 eV on average and 0.08 at most with a finer k-mesh (15 holes, in PBEsol); by 0.03 eV on average and 0.13 at most with a cutoff of 600 eV and exact projectors (9 holes, in r²SCAN). No shift of a surface species from a free molecule was checked against measurements, and such a one also has the error of the face's vacuum level. The lines are for this coverage, and include the field of the species in the other cells. In three PBEsol tests outside metals, a quarter of the coverage moved a line by 0.14 to 0.37 eV, or 14 to 27% of the species' change to the vacuum level. A line also depends on its structure: bonds 0.02 Å shorter moved one molecule's Hf 4f by 0.22 eV.", "substrate": {"about": "Its own lines are of a hole on one atom near the clean slab's middle, which is only 4 Å under its outermost atoms, moved by their initial-state shifts to the mean of that element's atoms there.", "binding_energy_eV": {"Ge 3d5/2": {"r²SCAN": 33.66, "HSE06": 33.71, "PBEsol": 33.7}}, "standard_deviation_of_those_atoms'_levels_in_r²SCAN_eV": {"Ge": 0.12}, "electronic_permittivity_in_the_slab's_middle_in_r²SCAN": 14.4, "change_of_the_vacuum_level_from_the_clean_face's_in_r²SCAN_eV": 0.26}, "lines": [{"line": "F 1s", "atom": "F1", "which_is": "F, bonded to Ge of the surface", "atoms_like_it_with_itself": 1, "bond_lengths_ang": {"surface Ge": [1.81]}, "hydrogen_bonds": ["accepted from F, 1.60 Å from the H"], "height_over_the_clean_face's_outermost_heavy_atom_ang": 1.5, "binding_energy_eV": {"r²SCAN": 689.39, "HSE06": 689.3, "PBEsol": 689.37}, "shifts": [{"from": "free F2's F bonded to F", "eV": {"r²SCAN": -7.35, "HSE06": -7.44, "PBEsol": -7.47}, "initial-state_part_in_r²SCAN_eV": -3.56, "final-state_part_in_r²SCAN_eV": -3.79}], "in_r²SCAN": {"bader_charge_without_and_with_the_hole_e": [-0.74, -0.02], "species'_gain_of_bader_electrons_with_the_hole": 0.26, "correction_for_the_hole's_images_already_included_eV": 2.37}}, {"line": "F 1s", "atom": "F2", "which_is": "F in HF (which has no bond to the surface), bonded to H", "atoms_like_it_with_itself": 1, "bond_lengths_ang": {"H": [0.95]}, "hydrogen_bonds": ["donated to F, 1.60 Å from the H"], "height_over_the_clean_face's_outermost_heavy_atom_ang": 1.3, "binding_energy_eV": {"r²SCAN": 690.65, "HSE06": 690.59, "PBEsol": 690.51}, "shifts": [{"from": "free F2's F bonded to F", "eV": {"r²SCAN": -6.1, "HSE06": -6.14, "PBEsol": -6.33}, "initial-state_part_in_r²SCAN_eV": -4.0, "final-state_part_in_r²SCAN_eV": -2.1}], "in_r²SCAN": {"bader_charge_without_and_with_the_hole_e": [-0.83, -0.04], "species'_gain_of_bader_electrons_with_the_hole": 0.11, "correction_for_the_hole's_images_already_included_eV": 2.44}}, {"line": "Ge 3d5/2", "atom": "Ge3", "which_is": "surface Ge bonded to 3 Ge, and to F of the species", "atoms_like_it_with_itself": 1, "bond_lengths_ang": {"Ge": [2.44, 2.45, 2.5], "species F": [1.81]}, "height_over_the_clean_face's_outermost_heavy_atom_ang": -0.1, "binding_energy_eV": {"r²SCAN": 34.46, "HSE06": 34.54, "PBEsol": 34.43}, "shifts": [{"from": "the substrate's own line", "eV": {"r²SCAN": 0.8, "HSE06": 0.84, "PBEsol": 0.72}, "initial-state_part_in_r²SCAN_eV": 0.53, "final-state_part_in_r²SCAN_eV": 0.27}], "in_r²SCAN": {"bader_charge_without_and_with_the_hole_e": [0.57, 0.36], "correction_for_the_hole's_images_already_included_eV": 2.14}}], "agreement_of_the_functionals": {"shifts_whose_sign_they_agree_on": 3, "shifts_whose_sign_they_disagree_on": 0, "their_mean_span": "0.15 eV, or 3% of the shifts' mean size"}, "clean_face's_top_atoms'_binding_energies_in_r²SCAN_eV": ["Ge bonded to H and 3 Ge, 0.0 Å deep: 33.81", "Ge bonded to 4 Ge, 1.3 Å deep: 33.65"], "structure": {"about": "In Å, with z along the outward normal. The atoms with lines are numbered, and the rest of the species and the slab's nearest atoms follow.", "cell_ang": [[11.313, 0.0, 0.0], [0.0, 11.313, 0.0], [0.0, 0.0, 21.0]], "atoms": ["F1 0.00 0.00 0.00", "F2 -2.50 0.32 -0.26", "Ge3 0.55 -0.43 -1.67", "H -1.59 0.23 -0.04", "Ge -1.38 -1.39 -2.83", "Ge 1.51 1.51 -2.81", "Ge 2.32 -2.20 -1.54", "H -2.99 3.14 -0.08", "H -2.67 -2.84 -0.10", "H -5.81 0.28 -0.08", "H 2.64 -2.52 -0.08", "Ge -4.32 1.63 -2.78", "Ge -3.36 3.49 -1.52", "Ge 2.83 0.13 -4.35", "Ge 0.00 -2.71 -4.37"]}, "run_times": ["the ground state of a slab in VASP, in PBEsol and then r²SCAN, with its answer to a field (82 atoms): 1,042 s on 16 vCPUs (Intel Xeon).", "the ground state of a slab in VASP, in PBEsol and then r²SCAN and then HSE06 (82 atoms): 1,201 s on 16 vCPUs (Intel Xeon).", "a core hole of a slab in VASP, in PBEsol and then r²SCAN, 3 runs (82 atoms): 395 to 519 s each on 16 vCPUs (AMD EPYC, Intel Xeon).", "a core hole of a slab in VASP, in PBEsol and then r²SCAN and then HSE06, 3 runs (82 atoms): 1,176 to 1,774 s each on 16 vCPUs (AMD EPYC, Intel Xeon)."]}